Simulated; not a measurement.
{"formula": "CeHBr2", "space_group": "R3m", "property": "band gap and magnetic moments under pressure", "method": {"name": "r²SCAN+rVV10, from cells of slightly less and more volume with the shape and atoms relaxed, at 0 K", "program": "dft", "known_error": "In our tests of r²SCAN on nine mostly stiff crystals without moments, the gap's dE/d ln V was on average 1.0 eV from the measured one and its dE/dP 7 meV per GPa, though a soft crystal's error per GPa can be many times that, and those tests say nothing of a magnet's slopes."}, "notes": ["Its molecules, chains or layers are only weakly bound to one another, so the modulus, and any slope per GPa, is rough.", "The remaining notes are on the crystal's structure and ground state.", "r²SCAN leaves the 4f electron of trivalent Ce at the Fermi level, which can make an insulator a metal. A partly filled 4f shell has several states in r²SCAN, and a calculation can end in one that is up to 0.1 eV per atom above the lowest.", "r²SCAN+rVV10 can choose the wrong magnetic order, or give one to a crystal that really has none."], "caution": "Some of these results are doubtful; see the notes after them.", "values": {"gap_slope_with_pressure_meV_per_GPa": -9.3, "gap_slope_with_log_volume_eV": 0.21, "least_direct_gap_slope_with_log_volume_eV": 0.21, "log_moment_slope_with_log_volume": 0.03, "hydrostatic_bulk_modulus_GPa": 22.0}, "structure": {"cell": {"a": 4.033, "c": 20.999}, "sites": [["Ce", "3a", 0, 0, 0], ["H", "3a", 0, 0, 0.3333], ["Br", "3a", 0, 0, 0.5741], ["Br", "3a", 0, 0, 0.7592]], "relaxed_in": "r²SCAN+rVV10", "starting_structure": "a calculated one from the Open Quantum Materials Database"}, "ground_state": {"method": "r²SCAN+rVV10", "program": "dft", "energy_above_hull_meV_per_atom": 0, "band_gap_eV": 0.92, "magnetic_order": "antiferromagnetic", "kind_of_order_is_decided_in_this_method": false}, "notes_on_the_results": {"notes": ["With 2% less and more volume (steps of 0.02 in ln V), and the shape and atoms relaxed, in the same magnetic order, the pressure changes by +0.49 and −0.39 GPa, which is a bulk modulus of 22.0 GPa. Each 1% of volume changes a by 0.15% and c by 0.69%.", "The r²SCAN+rVV10 gap changes by −4 meV when squeezed and by +5 meV when stretched, so dE/d ln V is 0.21 eV and dE/dP is −9.3 meV per GPa.", "The gap stays direct, so the least direct gap has nearly the same slope.", "The integral of the spin density's size, which is 0.27 μB per atom, changes by −0.06% when squeezed and by +0.06% when stretched, so d ln m/d ln V is 0.03.", "Its elastic constants didn't settle whether the structure is mechanically stable, and these results are for it with its symmetry kept.", "A slope of under 1 eV in the volume is within the method's error, so even its sign is unsure.", "The remaining notes are on the crystal's structure and ground state.", "The magnetic order is undecided, since the states that were compared may fill their orbitals differently.", "Beside the open 4f shell of trivalent Ce, the gap in r²SCAN+rVV10 usually opens at the 4f levels, and one of this size was typically a third of HSE06's in our tests."]}, "run_times": {"this_property": ["r²SCAN+rVV10 relaxation in a fixed cell, with its SCF unconverged, 4 runs (16 atoms, 120 k-points, spin-polarised): 1.9 to 7.3 min each on 16 vCPUs, summing to 19 min.", "r²SCAN+rVV10 relaxation in a fixed cell, 4 runs (16 atoms, 120 k-points, spin-polarised, 3 steps): 5.5 to 15 min each on 32 vCPUs (Intel Xeon), summing to 40 min.", "r²SCAN+rVV10 relaxation in a fixed cell, 5 runs (16 atoms, 120 k-points, spin-polarised): from 2.5 min (1 step) to 27 min (4 steps) on 16 vCPUs (Intel Xeon), summing to 60 min.", "r²SCAN+rVV10 single point with band energies, 3 runs (16 atoms, 120 k-points, spin-polarised): from 5.4 min to 10 min (both of those: bands at 39 k-points) on 16 vCPUs (Intel Xeon), summing to 22 min.", "Together these used 48 vCPU-hours."]}}